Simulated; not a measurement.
{"formula": "MgIn2Te4", "space_group": "P-42m", "property": "band gap", "method": {"name": "HSE06, without phonons or spin–orbit coupling, but for the values that name the coupling", "program": "dft", "known_error": "In our tests on 150 semiconductors to which it gave 1 to 4 eV, HSE06 missed the measured gap by 0.3 eV on average, and was up to about 1 eV too narrow in ionic ones."}, "notes": ["The change that spin–orbit coupling makes to the gap is from HSE06 made self-consistent with it.", "In our tests on 16 gaps under 4 eV, HSE06 with the coupling was 0.2 eV narrower than measured on average, and it can be 1 eV narrower in an ionic crystal."], "structure": {"cell": {"a": 6.244, "c": 6.311}, "sites": [["Mg", "1a", 0, 0, 0], ["In", "2f", 0.5, 0, 0.5], ["Te", "4n", 0.2717, 0.2717, 0.2261]], "relaxed_in": "r²SCAN+rVV10", "starting_structure": "a calculated one from the Alexandria database"}, "values": {"band_gap_eV": 1.62, "gap_type": "direct", "valence_top_at": "Γ", "conduction_bottom_at": "Γ", "least_direct_gap_eV": 1.62, "band_gap_with_spin_orbit_eV": 1.34, "least_direct_gap_with_spin_orbit_eV": 1.34}, "ground_state": {"method": "r²SCAN+rVV10", "program": "dft", "energy_above_hull_meV_per_atom": 0, "band_gap_eV": 1.26, "band_gap_with_spin_orbit_eV": 1.02, "magnetic_order": "none"}, "run_times": {"this_property": ["HSE06 single point with band energies (7 atoms, 54 k-points, bands at 4 k-points): 18 s on 16 vCPUs (AMD EPYC).", "HSE06 single point (7 atoms, 3×3×3 k-mesh): 9 s on 16 vCPUs (AMD EPYC).", "HSE06+SOC single point (7 atoms, 3×3×3 k-mesh): 40 s on 16 vCPUs (AMD EPYC).", "Together these used 18 vCPU-minutes."]}}